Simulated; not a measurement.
{"material": "amorphous B₁O₀.₃₃N₀.₇₈ on 4H-SiC", "family": "amorphous insulators on GaN and silicon carbide", "design": {"channel": "4H-SiC", "host": "B", "guest": null, "share": 0.4, "nitrogen": 0.7}, "what": "one periodic stack of amorphous B₁O₀.₃₃N₀.₇₈ and 4H-SiC(0001), with two interfaces", "formula": "B68C120H24N60O24Si120", "method": "Quenched from the melt with the learned potential PET-MAD, and partly relaxed in r²SCAN with the channel's inner planes held. The barriers use this stack's line-up, HSE06 edges for the channel, and dielectric-dependent PBE0 edges for the vibrating glass. The channel is two mirrored halves, whose backs are capped with hydrogen and face each other across a gap.", "check_against_measurements": {"summary": "Barriers for holes were compared with 18 photoemission values from three groups, mostly of simple oxides on GaN. A change of insulator within one group's values was 0.63 eV off, against 1.03 eV for predicting no change, but among the metal oxides alone it was hardly better than predicting no change. Barriers for electrons failed the same check (1.6 eV off, no better than no change), and oxynitrides, the interface's own dipole and the other properties are unchecked.", "properties": {"barrier for holes": {"bar": "missed, with an error in a change of 0.63 eV, where 0.5 was allowed and predicting no change gives 1.03", "least_change_taken_as_resolved": "0.65 eV"}}, "failed": {"barrier for electrons": "an error in a change of 1.63 eV, against a bar of 0.50 and 1.60 for predicting no change"}}, "known_limit": "Against 12 measured cases on GaN and SiC, ten of this method's conduction edges were within about 0.8 eV, as often high as low. MgO's was about 3 eV too low, and that of an oxide of Al and Ti 1.5 eV too high. So a change in the barrier for electrons between insulators was no better than predicting none.", "caveats": ["By our own rule, a cell is partly crystallised if its cations' strongest Bragg peak is over half a perfect crystal's. Glassy ones have 0.15 to 0.4 of it, and some lie between.", "The hybrid's gaps of these glasses can miss those of real films by about 2 eV either way. Silica's is 9.9 eV against a measured 8.9 (Afanas'ev and Stesmans, 2000), and MgO's barriers on GaN are 2.3 eV for holes and 0.1 for electrons, against a measured 1.2 and 2.8 (Supardan and colleagues, 2019)."], "quench_ps": 13.8, "partly_crystallised": false, "strongest_bragg_peak_of_the_cations": 0.131, "barriers_ev": {"electrons": 2.557, "holes": 0.477}, "r2scan_gap_at_one_k_point_ev": 1.086, "largest_force_left_ev_angstrom": 0.06, "structure_from_learned_potential": {"lattice_angstrom": [[9.228, 5.328, 0.0], [-9.228, 5.328, 0.0], [0.0, 0.0, 45.774]], "sites_fractional": [["Si", 0.0011, 0.4977, 0.5982], ["Si", 0.1718, 0.8419, 0.5981], ["Si", 0.0055, 0.0096, 0.5981], ["Si", 0.1662, 0.3299, 0.5975], ["Si", 0.3373, 0.6672, 0.6006], ["Si", 0.3454, 0.1744, 0.5976], ["Si", 0.4978, 0.5073, 0.5983], ["Si", 0.6714, 0.8556, 0.6001], ["Si", 0.5021, 0.0041, 0.5947], ["Si", 0.6668, 0.3456, 0.6014], ["Si", 0.8315, 0.6671, 0.598], ["Si", 0.8389, 0.1752, 0.5971], ["C", 0.1694, 0.6703, 0.5875], ["C", 0.3354, 0.0051, 0.5828], ["C", 0.1744, 0.1692, 0.5842], ["C", 0.3306, 0.5016, 0.585], ["C", 0.4998, 0.8343, 0.5843], ["C", 0.5047, 0.344, 0.5851], ["C", 0.6672, 0.6775, 0.5871], ["C", 0.8389, 0.008, 0.5845], ["C", 0.669, 0.1763, 0.5857], ["C", 0.8349, 0.5019, 0.5853], ["C", 0.0003, 0.8366, 0.5866], ["C", 0.0045, 0.3365, 0.5834], ["Si", 0.1677, 0.6674, 0.5444], ["Si", 0.3331, 0.0006, 0.5425], ["Si", 0.1683, 0.167, 0.5433], ["Si", 0.3326, 0.5004, 0.5436], ["Si", 0.4997, 0.8324, 0.5434], ["Si", 0.501, 0.3351, 0.5436], ["Si", 0.6665, 0.6691, 0.5444], ["Si", 0.8339, 0.0009, 0.5434], ["Si", 0.6673, 0.1695, 0.5438], ["Si", 0.8328, 0.4992, 0.5438], ["Si", 0.0, 0.8339, 0.544], ["Si", 0.0008, 0.3336, 0.5429], ["C", 0.1667, 0.5, 0.53], ["C", 0.3333, 0.8333, 0.53], ["C", 0.1667, 1.0, 0.53], ["C", 0.3333, 0.3333, 0.53], ["C", 0.5, 0.6667, 0.53], ["C", 0.5, 0.1667, 0.53], ["C", 0.6667, 0.5, 0.53], ["C", 0.8333, 0.8333, 0.53], ["C", 0.6667, 1.0, 0.53], ["C", 0.8333, 0.3333, 0.53], ["C", 0.0, 0.6667, 0.53], ["C", 0.0, 0.1667, 0.53], ["Si", 0.1667, 0.5, 0.4887], ["Si", 0.3333, 0.8333, 0.4887], ["Si", 0.1667, 1.0, 0.4887], ["Si", 0.3333, 0.3333, 0.4887], ["Si", 0.5, 0.6667, 0.4887], ["Si", 0.5, 0.1667, 0.4887], ["Si", 0.6667, 0.5, 0.4887], ["Si", 0.8333, 0.8333, 0.4887], ["Si", 0.6667, 1.0, 0.4887], ["Si", 0.8333, 0.3333, 0.4887], ["Si", 0.0, 0.6667, 0.4887], ["Si", 0.0, 0.1667, 0.4887], ["C", 0.1667, 0.6667, 0.4749], ["C", 0.3333, 0.0, 0.4749], ["C", 0.1667, 0.1667, 0.4749], ["C", 0.3333, 0.5, 0.4749], ["C", 0.5, 0.8333, 0.4749], ["C", 0.5, 0.3333, 0.4749], ["C", 0.6667, 0.6667, 0.4749], ["C", 0.8333, 0.0, 0.4749], ["C", 0.6667, 0.1667, 0.4749], ["C", 0.8333, 0.5, 0.4749], ["C", 0.0, 0.8333, 0.4749], ["C", 0.0, 0.3333, 0.4749], ["Si", 0.1667, 0.6667, 0.4337], ["Si", 0.3333, 0.0, 0.4337], ["Si", 0.1667, 0.1667, 0.4337], ["Si", 0.3333, 0.5, 0.4337], ["Si", 0.5, 0.8333, 0.4337], ["Si", 0.5, 0.3333, 0.4337], ["Si", 0.6667, 0.6667, 0.4337], ["Si", 0.8333, 0.0, 0.4337], ["Si", 0.6667, 0.1667, 0.4337], ["Si", 0.8333, 0.5, 0.4337], ["Si", 0.0, 0.8333, 0.4337], ["Si", 0.0, 0.3333, 0.4337], ["C", 1.0, 0.5, 0.42], ["C", 0.1667, 0.8333, 0.42], ["C", 0.0, 0.0, 0.42], ["C", 0.1667, 0.3333, 0.42], ["C", 0.3333, 0.6667, 0.42], ["C", 0.3333, 0.1667, 0.42], ["C", 0.5, 0.5, 0.42], ["C", 0.6667, 0.8333, 0.42], ["C", 0.5, 1.0, 0.42], ["C", 0.6667, 0.3333, 0.42], ["C", 0.8333, 0.6667, 0.42], ["C", 0.8333, 0.1667, 0.42], ["Si", 1.0, 0.5, 0.3787], ["Si", 0.1667, 0.8333, 0.3787], ["Si", 0.0, 0.0, 0.3787], ["Si", 0.1667, 0.3333, 0.3787], ["Si", 0.3333, 0.6667, 0.3787], ["Si", 0.3333, 0.1667, 0.3787], ["Si", 0.5, 0.5, 0.3787], ["Si", 0.6667, 0.8333, 0.3787], ["Si", 0.5, 1.0, 0.3787], ["Si", 0.6667, 0.3333, 0.3787], ["Si", 0.8333, 0.6667, 0.3787], ["Si", 0.8333, 0.1667, 0.3787], ["C", 0.1667, 0.6667, 0.3649], ["C", 0.3333, 0.0, 0.3649], ["C", 0.1667, 0.1667, 0.3649], ["C", 0.3333, 0.5, 0.3649], ["C", 0.5, 0.8333, 0.3649], ["C", 0.5, 0.3333, 0.3649], ["C", 0.6667, 0.6667, 0.3649], ["C", 0.8333, 0.0, 0.3649], ["C", 0.6667, 0.1667, 0.3649], ["C", 0.8333, 0.5, 0.3649], ["C", 0.0, 0.8333, 0.3649], ["C", 0.0, 0.3333, 0.3649], ["H", 0.1667, 0.6667, 0.3415], ["H", 0.3333, 0.0, 0.3415], ["H", 0.1667, 0.1667, 0.3415], ["H", 0.3333, 0.5, 0.3415], ["H", 0.5, 0.8333, 0.3415], ["H", 0.5, 0.3333, 0.3415], ["H", 0.6667, 0.6667, 0.3415], ["H", 0.8333, 0.0, 0.3415], ["H", 0.6667, 0.1667, 0.3415], ["H", 0.8333, 0.5, 0.3415], ["H", 0.0, 0.8333, 0.3415], ["H", 0.0, 0.3333, 0.3415], ["Si", 0.9865, 0.485, 0.0003], ["Si", 0.1609, 0.8213, 0.9971], ["Si", 0.9992, 0.001, 0.9999], ["Si", 0.1616, 0.3363, 0.9998], ["Si", 0.3299, 0.6634, 0.0017], ["Si", 0.3353, 0.1732, 0.9983], ["Si", 0.5066, 0.5091, 0.9994], ["Si", 0.6719, 0.8386, 0.9988], ["Si", 0.4989, 0.0059, 0.9991], ["Si", 0.6655, 0.3335, 0.0004], ["Si", 0.8319, 0.6694, 0.0075], ["Si", 0.8302, 0.1604, 0.0012], ["C", 0.1592, 0.6594, 0.0137], ["C", 0.3272, 0.9979, 0.0116], ["C", 0.1673, 0.1695, 0.0117], ["C", 0.3345, 0.4986, 0.0133], ["C", 0.5003, 0.8362, 0.0114], ["C", 0.5012, 0.3377, 0.0134], ["C", 0.6674, 0.6723, 0.0149], ["C", 0.8331, 0.998, 0.0149], ["C", 0.6661, 0.1672, 0.0141], ["C", 0.8299, 0.5012, 0.0136], ["C", 0.0026, 0.8342, 0.0126], ["C", 0.9957, 0.3281, 0.0158], ["Si", 0.1652, 0.6653, 0.0549], ["Si", 0.3319, 0.9992, 0.054], ["Si", 0.1672, 0.1678, 0.0543], ["Si", 0.3331, 0.4989, 0.0549], ["Si", 0.5006, 0.8349, 0.0543], ["Si", 0.4996, 0.3337, 0.0548], ["Si", 0.6662, 0.6678, 0.0562], ["Si", 0.8331, 0.9999, 0.0554], ["Si", 0.6663, 0.1664, 0.0551], ["Si", 0.8327, 0.4994, 0.056], ["Si", 0.0017, 0.8343, 0.0555], ["Si", 0.9998, 0.3326, 0.0559], ["C", 0.1667, 0.5, 0.0686], ["C", 0.3333, 0.8333, 0.0686], ["C", 0.1667, 1.0, 0.0686], ["C", 0.3333, 0.3333, 0.0686], ["C", 0.5, 0.6667, 0.0686], ["C", 0.5, 0.1667, 0.0686], ["C", 0.6667, 0.5, 0.0686], ["C", 0.8333, 0.8333, 0.0686], ["C", 0.6667, 1.0, 0.0686], ["C", 0.8333, 0.3333, 0.0686], ["C", 0.0, 0.6667, 0.0686], ["C", 0.0, 0.1667, 0.0686], ["Si", 0.1667, 0.5, 0.11], ["Si", 0.3333, 0.8333, 0.11], ["Si", 0.1667, 1.0, 0.11], ["Si", 0.3333, 0.3333, 0.11], ["Si", 0.5, 0.6667, 0.11], ["Si", 0.5, 0.1667, 0.11], ["Si", 0.6667, 0.5, 0.11], ["Si", 0.8333, 0.8333, 0.11], ["Si", 0.6667, 1.0, 0.11], ["Si", 0.8333, 0.3333, 0.11], ["Si", 0.0, 0.6667, 0.11], ["Si", 0.0, 0.1667, 0.11], ["C", 0.1667, 0.6667, 0.1238], ["C", 0.3333, 0.0, 0.1238], ["C", 0.1667, 0.1667, 0.1238], ["C", 0.3333, 0.5, 0.1238], ["C", 0.5, 0.8333, 0.1238], ["C", 0.5, 0.3333, 0.1238], ["C", 0.6667, 0.6667, 0.1238], ["C", 0.8333, 0.0, 0.1238], ["C", 0.6667, 0.1667, 0.1238], ["C", 0.8333, 0.5, 0.1238], ["C", 0.0, 0.8333, 0.1238], ["C", 0.0, 0.3333, 0.1238], ["Si", 0.1667, 0.6667, 0.165], ["Si", 0.3333, 0.0, 0.165], ["Si", 0.1667, 0.1667, 0.165], ["Si", 0.3333, 0.5, 0.165], ["Si", 0.5, 0.8333, 0.165], ["Si", 0.5, 0.3333, 0.165], ["Si", 0.6667, 0.6667, 0.165], ["Si", 0.8333, 0.0, 0.165], ["Si", 0.6667, 0.1667, 0.165], ["Si", 0.8333, 0.5, 0.165], ["Si", 0.0, 0.8333, 0.165], ["Si", 0.0, 0.3333, 0.165], ["C", 1.0, 0.5, 0.1787], ["C", 0.1667, 0.8333, 0.1787], ["C", 0.0, 0.0, 0.1787], ["C", 0.1667, 0.3333, 0.1787], ["C", 0.3333, 0.6667, 0.1787], ["C", 0.3333, 0.1667, 0.1787], ["C", 0.5, 0.5, 0.1787], ["C", 0.6667, 0.8333, 0.1787], ["C", 0.5, 1.0, 0.1787], ["C", 0.6667, 0.3333, 0.1787], ["C", 0.8333, 0.6667, 0.1787], ["C", 0.8333, 0.1667, 0.1787], ["Si", 1.0, 0.5, 0.22], ["Si", 0.1667, 0.8333, 0.22], ["Si", 0.0, 0.0, 0.22], ["Si", 0.1667, 0.3333, 0.22], ["Si", 0.3333, 0.6667, 0.22], ["Si", 0.3333, 0.1667, 0.22], ["Si", 0.5, 0.5, 0.22], ["Si", 0.6667, 0.8333, 0.22], ["Si", 0.5, 1.0, 0.22], ["Si", 0.6667, 0.3333, 0.22], ["Si", 0.8333, 0.6667, 0.22], ["Si", 0.8333, 0.1667, 0.22], ["C", 0.1667, 0.6667, 0.2338], ["C", 0.3333, 0.0, 0.2338], ["C", 0.1667, 0.1667, 0.2338], ["C", 0.3333, 0.5, 0.2338], ["C", 0.5, 0.8333, 0.2338], ["C", 0.5, 0.3333, 0.2338], ["C", 0.6667, 0.6667, 0.2338], ["C", 0.8333, 0.0, 0.2338], ["C", 0.6667, 0.1667, 0.2338], ["C", 0.8333, 0.5, 0.2338], ["C", 0.0, 0.8333, 0.2338], ["C", 0.0, 0.3333, 0.2338], ["H", 0.1667, 0.6667, 0.2572], ["H", 0.3333, 0.0, 0.2572], ["H", 0.1667, 0.1667, 0.2572], ["H", 0.3333, 0.5, 0.2572], ["H", 0.5, 0.8333, 0.2572], ["H", 0.5, 0.3333, 0.2572], ["H", 0.6667, 0.6667, 0.2572], ["H", 0.8333, 0.0, 0.2572], ["H", 0.6667, 0.1667, 0.2572], ["H", 0.8333, 0.5, 0.2572], ["H", 0.0, 0.8333, 0.2572], ["H", 0.0, 0.3333, 0.2572], ["N", 0.9613, 0.0538, 0.8068], ["N", 0.4655, 0.8477, 0.6749], ["N", 0.8948, 0.0109, 0.92], ["N", 0.9757, 0.6848, 0.7533], ["N", 0.5513, 0.565, 0.9635], ["N", 0.5932, 0.2334, 0.7874], ["N", 0.4092, 0.3222, 0.7789], ["N", 0.9235, 0.4111, 0.9653], ["B", 0.6433, 0.709, 0.9476], ["O", 0.8184, 0.6427, 0.6333], ["B", 0.5892, 0.5469, 0.836], ["B", 0.2488, 0.0011, 0.9134], ["O", 0.7601, 0.1602, 0.7641], ["B", 0.0394, 0.5936, 0.746], ["B", 0.5268, 0.1028, 0.8695], ["B", 0.0378, 0.8177, 0.8362], ["N", 0.3795, 0.1947, 0.9612], ["N", 0.0217, 0.538, 0.7168], ["B", 0.1598, 0.5652, 0.7049], ["B", 0.0457, 0.9871, 0.7984], ["B", 0.2277, 0.7244, 0.7797], ["N", 0.8504, 0.1473, 0.9631], ["B", 0.0212, 0.8257, 0.8937], ["N", 0.0114, 0.7888, 0.6769], ["O", 0.5937, 0.7307, 0.7224], ["O", 0.1902, 0.4209, 0.8977], ["O", 0.0198, 0.0379, 0.6336], ["N", 0.4429, 0.9521, 0.8714], ["B", 0.735, 0.3617, 0.8529], ["N", 0.051, 0.8768, 0.8652], ["O", 0.2134, 0.6477, 0.6811], ["B", 0.5061, 0.7235, 0.7446], ["B", 0.3987, 0.5465, 0.6507], ["B", 0.5021, 0.269, 0.7681], ["B", 0.8734, 0.9474, 0.7171], ["B", 0.8254, 0.5977, 0.7577], ["N", 0.2987, 0.6418, 0.9651], ["N", 0.2448, 0.1577, 0.8575], ["B", 0.1051, 0.7945, 0.929], ["B", 0.7686, 0.226, 0.691], ["N", 0.1396, 0.7689, 0.9598], ["O", 0.5296, 0.9688, 0.8217], ["N", 0.6523, 0.3795, 0.6411], ["B", 0.3013, 0.2127, 0.6774], ["O", 0.7625, 0.5813, 0.6814], ["N", 0.7211, 0.6503, 0.7549], ["B", 0.4064, 0.666, 0.8713], ["B", 0.3267, 0.4387, 0.8998], ["N", 0.3896, 0.1645, 0.6353], ["N", 0.6669, 0.9179, 0.636], ["B", 0.5547, 0.9734, 0.6922], ["N", 0.1261, 0.3573, 0.9626], ["N", 0.1472, 0.5874, 0.7642], ["B", 0.6439, 0.7763, 0.8445], ["B", 0.208, 0.4985, 0.7522], ["B", 0.4543, 0.9001, 0.797], ["N", 0.4296, 0.5517, 0.8818], ["N", 0.8377, 0.8076, 0.7094], ["B", 0.3286, 0.8356, 0.8897], ["O", 0.4748, 0.4999, 0.6343], ["B", 0.6928, 0.3435, 0.7374], ["B", 0.8826, 0.5415, 0.8987], ["O", 0.2009, 0.8378, 0.775], ["N", 0.5358, 0.2815, 0.7373], ["O", 0.9724, 0.6807, 0.8256], ["B", 0.8819, 0.5493, 0.838], ["O", 0.3443, 0.1441, 0.9109], ["N", 0.8688, 0.0576, 0.7281], ["B", 0.3242, 0.4576, 0.7072], ["O", 0.3768, 0.5058, 0.6796], ["N", 0.6553, 0.3189, 0.962], ["N", 0.6597, 0.6564, 0.8581], ["O", 0.2572, 0.4246, 0.7686], ["N", 0.092, 0.9349, 0.9198], ["B", 0.5115, 0.5109, 0.9344], ["N", 0.6888, 0.0827, 0.6787], ["B", 0.5111, 0.2813, 0.6538], ["B", 0.1949, 0.5033, 0.9517], ["B", 0.1076, 0.8405, 0.6574], ["O", 0.9905, 0.4656, 0.6335], ["B", 0.9222, 0.3348, 0.6483], ["B", 0.2013, 0.5583, 0.902], ["O", 0.156, 0.3005, 0.6332], ["N", 0.3744, 0.3787, 0.7259], ["N", 0.9101, 0.0728, 0.864], ["B", 0.6179, 0.6319, 0.7769], ["B", 0.6255, 0.1289, 0.7747], ["N", 0.5142, 0.7766, 0.8528], ["N", 0.2578, 0.8729, 0.911], ["B", 0.4959, 0.8989, 0.8477], ["N", 0.781, 0.4198, 0.8219], ["B", 0.5278, 0.9012, 0.6459], ["N", 0.7029, 0.8496, 0.9608], ["N", 0.5038, 0.982, 0.7708], ["O", 0.5245, 0.0083, 0.7189], ["O", 0.4127, 0.7732, 0.7393], ["B", 0.3426, 0.3721, 0.7574], ["O", 0.5055, 0.0515, 0.9637], ["O", 0.5142, 0.6698, 0.771], ["N", 0.4744, 0.9844, 0.6319], ["N", 0.8478, 0.191, 0.6347], ["O", 0.3407, 0.7601, 0.7984], ["B", 0.0023, 0.9851, 0.9341], ["B", 0.7148, 0.7223, 0.7289], ["B", 0.8951, 0.0439, 0.8915], ["O", 0.7449, 0.9377, 0.7728], ["N", 0.6225, 0.2332, 0.8641], ["B", 0.8885, 0.0127, 0.8364], ["B", 0.2032, 0.6834, 0.9507], ["B", 0.4748, 0.9213, 0.7426], ["B", 0.7445, 0.0634, 0.6502], ["N", 0.2088, 0.8892, 0.6357], ["B", 0.7979, 0.0589, 0.7541], ["N", 0.8478, 0.4966, 0.8681], ["B", 0.8436, 0.0063, 0.952], ["B", 0.8099, 0.9509, 0.7987], ["B", 0.9068, 0.4191, 0.7035], ["N", 0.2933, 0.6849, 0.8839], ["O", 0.8095, 0.4334, 0.9195], ["N", 0.2284, 0.4992, 0.7208], ["N", 0.7738, 0.4444, 0.7633], ["N", 0.1642, 0.1672, 0.6759], ["B", 0.3414, 0.7156, 0.6667], ["B", 0.4639, 0.319, 0.7151], ["N", 0.1443, 0.5673, 0.9288], ["B", 0.7262, 0.3759, 0.7923], ["N", 0.6228, 0.638, 0.9177], ["N", 0.7539, 0.8823, 0.8263], ["N", 0.4507, 0.2781, 0.6835], ["B", 0.146, 0.017, 0.8499], ["N", 0.3571, 0.6498, 0.6389], ["N", 0.9054, 0.3357, 0.6785], ["N", 0.385, 0.3829, 0.9227], ["B", 0.4776, 0.4111, 0.8046], ["N", 0.6, 0.5581, 0.8042], ["B", 0.0715, 0.8226, 0.766], ["B", 0.7972, 0.3912, 0.9479], ["B", 0.8745, 0.7264, 0.6884], ["B", 0.9643, 0.2974, 0.9601], ["B", 0.3579, 0.014, 0.6375], ["B", 0.515, 0.1847, 0.9594], ["B", 0.3569, 0.2725, 0.8487], ["B", 0.7451, 0.5321, 0.6527], ["O", 0.0337, 0.9267, 0.7709], ["B", 0.1102, 0.1681, 0.6477], ["N", 0.4684, 0.3916, 0.8363], ["N", 0.9784, 0.9953, 0.9636], ["N", 0.977, 0.692, 0.9082], ["N", 0.1189, 0.9528, 0.8206], ["B", 0.585, 0.6215, 0.8871], ["N", 0.7621, 0.3193, 0.714], ["B", 0.3604, 0.2432, 0.9324]]}, "structure_after_r2scan": {"lattice_angstrom": [[9.228, 5.328, 0.0], [-9.228, 5.328, 0.0], [0.0, 0.0, 45.774]], "sites_fractional": [["Si", 0.9991, 0.4951, 0.5984], ["Si", 0.1701, 0.8392, 0.5985], ["Si", 0.0037, 0.0069, 0.5982], ["Si", 0.1649, 0.3276, 0.5977], ["Si", 0.3357, 0.6637, 0.6011], ["Si", 0.3442, 0.1713, 0.5979], ["Si", 0.4963, 0.5039, 0.5985], ["Si", 0.67, 0.8524, 0.6002], ["Si", 0.5003, 0.0008, 0.5952], ["Si", 0.6655, 0.3429, 0.6016], ["Si", 0.8302, 0.6648, 0.5984], ["Si", 0.8372, 0.1722, 0.5975], ["C", 0.168, 0.6677, 0.5876], ["C", 0.3337, 0.0021, 0.5827], ["C", 0.1731, 0.1669, 0.5842], ["C", 0.3298, 0.4989, 0.585], ["C", 0.4984, 0.8315, 0.5842], ["C", 0.5035, 0.3414, 0.585], ["C", 0.666, 0.6745, 0.587], ["C", 0.8377, 0.0056, 0.5843], ["C", 0.6677, 0.1736, 0.5858], ["C", 0.8339, 0.5003, 0.5852], ["C", 0.9989, 0.8344, 0.5865], ["C", 0.0031, 0.3344, 0.5835], ["Si", 0.1674, 0.6668, 0.5446], ["Si", 0.3328, 0.0002, 0.5427], ["Si", 0.1683, 0.1666, 0.5434], ["Si", 0.3324, 0.4999, 0.5438], ["Si", 0.4994, 0.8318, 0.5436], ["Si", 0.5007, 0.3346, 0.5438], ["Si", 0.6661, 0.6687, 0.5446], ["Si", 0.8337, 0.0005, 0.5435], ["Si", 0.667, 0.1691, 0.544], ["Si", 0.8326, 0.4989, 0.544], ["Si", 0.9997, 0.8334, 0.5442], ["Si", 0.0006, 0.3333, 0.5432], ["C", 0.1667, 0.5, 0.53], ["C", 0.3333, 0.8333, 0.53], ["C", 0.1667, 1.0, 0.53], ["C", 0.3333, 0.3333, 0.53], ["C", 0.5, 0.6667, 0.53], ["C", 0.5, 0.1667, 0.53], ["C", 0.6667, 0.5, 0.53], ["C", 0.8333, 0.8333, 0.53], ["C", 0.6667, 1.0, 0.53], ["C", 0.8333, 0.3333, 0.53], ["C", 0.0, 0.6667, 0.53], ["C", 0.0, 0.1667, 0.53], ["Si", 0.1667, 0.5, 0.4887], ["Si", 0.3333, 0.8333, 0.4887], ["Si", 0.1667, 1.0, 0.4887], ["Si", 0.3333, 0.3333, 0.4887], ["Si", 0.5, 0.6667, 0.4887], ["Si", 0.5, 0.1667, 0.4887], ["Si", 0.6667, 0.5, 0.4887], ["Si", 0.8333, 0.8333, 0.4887], ["Si", 0.6667, 1.0, 0.4887], ["Si", 0.8333, 0.3333, 0.4887], ["Si", 0.0, 0.6667, 0.4887], ["Si", 0.0, 0.1667, 0.4887], ["C", 0.1667, 0.6667, 0.4749], ["C", 0.3333, 0.0, 0.4749], ["C", 0.1667, 0.1667, 0.4749], ["C", 0.3333, 0.5, 0.4749], ["C", 0.5, 0.8333, 0.4749], ["C", 0.5, 0.3333, 0.4749], ["C", 0.6667, 0.6667, 0.4749], ["C", 0.8333, 0.0, 0.4749], ["C", 0.6667, 0.1667, 0.4749], ["C", 0.8333, 0.5, 0.4749], ["C", 0.0, 0.8333, 0.4749], ["C", 0.0, 0.3333, 0.4749], ["Si", 0.1667, 0.6667, 0.4337], ["Si", 0.3333, 0.0, 0.4337], ["Si", 0.1667, 0.1667, 0.4337], ["Si", 0.3333, 0.5, 0.4337], ["Si", 0.5, 0.8333, 0.4337], ["Si", 0.5, 0.3333, 0.4337], ["Si", 0.6667, 0.6667, 0.4337], ["Si", 0.8333, 0.0, 0.4337], ["Si", 0.6667, 0.1667, 0.4337], ["Si", 0.8333, 0.5, 0.4337], ["Si", 0.0, 0.8333, 0.4337], ["Si", 0.0, 0.3333, 0.4337], ["C", 1.0, 0.5, 0.42], ["C", 0.1667, 0.8333, 0.42], ["C", 0.0, 0.0, 0.42], ["C", 0.1667, 0.3333, 0.42], ["C", 0.3333, 0.6667, 0.42], ["C", 0.3333, 0.1667, 0.42], ["C", 0.5, 0.5, 0.42], ["C", 0.6667, 0.8333, 0.42], ["C", 0.5, 1.0, 0.42], ["C", 0.6667, 0.3333, 0.42], ["C", 0.8333, 0.6667, 0.42], ["C", 0.8333, 0.1667, 0.42], ["Si", 1.0, 0.5, 0.3787], ["Si", 0.1667, 0.8333, 0.3787], ["Si", 0.0, 0.0, 0.3787], ["Si", 0.1667, 0.3333, 0.3787], ["Si", 0.3333, 0.6667, 0.3787], ["Si", 0.3333, 0.1667, 0.3787], ["Si", 0.5, 0.5, 0.3787], ["Si", 0.6667, 0.8333, 0.3787], ["Si", 0.5, 1.0, 0.3787], ["Si", 0.6667, 0.3333, 0.3787], ["Si", 0.8333, 0.6667, 0.3787], ["Si", 0.8333, 0.1667, 0.3787], ["C", 0.1667, 0.6667, 0.3649], ["C", 0.3333, 0.0, 0.3649], ["C", 0.1667, 0.1667, 0.3649], ["C", 0.3333, 0.5, 0.3649], ["C", 0.5, 0.8333, 0.3649], ["C", 0.5, 0.3333, 0.3649], ["C", 0.6667, 0.6667, 0.3649], ["C", 0.8333, 0.0, 0.3649], ["C", 0.6667, 0.1667, 0.3649], ["C", 0.8333, 0.5, 0.3649], ["C", 0.0, 0.8333, 0.3649], ["C", 0.0, 0.3333, 0.3649], ["H", 0.1667, 0.6667, 0.3415], ["H", 0.3333, 0.0, 0.3415], ["H", 0.1667, 0.1667, 0.3415], ["H", 0.3333, 0.5, 0.3415], ["H", 0.5, 0.8333, 0.3415], ["H", 0.5, 0.3333, 0.3415], ["H", 0.6667, 0.6667, 0.3415], ["H", 0.8333, 0.0, 0.3415], ["H", 0.6667, 0.1667, 0.3415], ["H", 0.8333, 0.5, 0.3415], ["H", 0.0, 0.8333, 0.3415], ["H", 0.0, 0.3333, 0.3415], ["Si", 0.9874, 0.4825, 0.9998], ["Si", 0.1611, 0.818, 0.9969], ["Si", 0.9993, 0.9976, 0.9994], ["Si", 0.161, 0.3334, 0.9998], ["Si", 0.3305, 0.6613, 0.0014], ["Si", 0.3353, 0.1695, 0.9985], ["Si", 0.5064, 0.5049, 0.9995], ["Si", 0.6718, 0.8347, 0.9984], ["Si", 0.4987, 0.0025, 0.9993], ["Si", 0.6645, 0.3293, 0.0001], ["Si", 0.8315, 0.6664, 0.0071], ["Si", 0.8303, 0.1577, 0.0006], ["C", 0.1601, 0.6573, 0.0139], ["C", 0.3273, 0.995, 0.012], ["C", 0.1671, 0.1668, 0.0119], ["C", 0.3345, 0.4962, 0.0135], ["C", 0.5008, 0.8338, 0.0116], ["C", 0.501, 0.3345, 0.0137], ["C", 0.6671, 0.6692, 0.0151], ["C", 0.8331, 0.9951, 0.0147], ["C", 0.6663, 0.1644, 0.0142], ["C", 0.8295, 0.498, 0.0134], ["C", 0.0025, 0.8311, 0.0128], ["C", 0.9957, 0.3258, 0.016], ["Si", 0.1652, 0.6648, 0.0547], ["Si", 0.3317, 0.9984, 0.0539], ["Si", 0.167, 0.1673, 0.0541], ["Si", 0.3329, 0.4982, 0.0547], ["Si", 0.5008, 0.8345, 0.0541], ["Si", 0.4998, 0.3333, 0.0547], ["Si", 0.6664, 0.6675, 0.056], ["Si", 0.833, 0.9994, 0.0551], ["Si", 0.6665, 0.1659, 0.055], ["Si", 0.8327, 0.4991, 0.0557], ["Si", 0.0013, 0.8335, 0.0552], ["Si", 0.9998, 0.3321, 0.0557], ["C", 0.1667, 0.5, 0.0686], ["C", 0.3333, 0.8333, 0.0686], ["C", 0.1667, 1.0, 0.0686], ["C", 0.3333, 0.3333, 0.0686], ["C", 0.5, 0.6667, 0.0686], ["C", 0.5, 0.1667, 0.0686], ["C", 0.6667, 0.5, 0.0686], ["C", 0.8333, 0.8333, 0.0686], ["C", 0.6667, 1.0, 0.0686], ["C", 0.8333, 0.3333, 0.0686], ["C", 0.0, 0.6667, 0.0686], ["C", 0.0, 0.1667, 0.0686], ["Si", 0.1667, 0.5, 0.11], ["Si", 0.3333, 0.8333, 0.11], ["Si", 0.1667, 1.0, 0.11], ["Si", 0.3333, 0.3333, 0.11], ["Si", 0.5, 0.6667, 0.11], ["Si", 0.5, 0.1667, 0.11], ["Si", 0.6667, 0.5, 0.11], ["Si", 0.8333, 0.8333, 0.11], ["Si", 0.6667, 1.0, 0.11], ["Si", 0.8333, 0.3333, 0.11], ["Si", 0.0, 0.6667, 0.11], ["Si", 0.0, 0.1667, 0.11], ["C", 0.1667, 0.6667, 0.1238], ["C", 0.3333, 0.0, 0.1238], ["C", 0.1667, 0.1667, 0.1238], ["C", 0.3333, 0.5, 0.1238], ["C", 0.5, 0.8333, 0.1238], ["C", 0.5, 0.3333, 0.1238], ["C", 0.6667, 0.6667, 0.1238], ["C", 0.8333, 0.0, 0.1238], ["C", 0.6667, 0.1667, 0.1238], ["C", 0.8333, 0.5, 0.1238], ["C", 0.0, 0.8333, 0.1238], ["C", 0.0, 0.3333, 0.1238], ["Si", 0.1667, 0.6667, 0.165], ["Si", 0.3333, 0.0, 0.165], ["Si", 0.1667, 0.1667, 0.165], ["Si", 0.3333, 0.5, 0.165], ["Si", 0.5, 0.8333, 0.165], ["Si", 0.5, 0.3333, 0.165], ["Si", 0.6667, 0.6667, 0.165], ["Si", 0.8333, 0.0, 0.165], ["Si", 0.6667, 0.1667, 0.165], ["Si", 0.8333, 0.5, 0.165], ["Si", 0.0, 0.8333, 0.165], ["Si", 0.0, 0.3333, 0.165], ["C", 1.0, 0.5, 0.1787], ["C", 0.1667, 0.8333, 0.1787], ["C", 0.0, 0.0, 0.1787], ["C", 0.1667, 0.3333, 0.1787], ["C", 0.3333, 0.6667, 0.1787], ["C", 0.3333, 0.1667, 0.1787], ["C", 0.5, 0.5, 0.1787], ["C", 0.6667, 0.8333, 0.1787], ["C", 0.5, 1.0, 0.1787], ["C", 0.6667, 0.3333, 0.1787], ["C", 0.8333, 0.6667, 0.1787], ["C", 0.8333, 0.1667, 0.1787], ["Si", 1.0, 0.5, 0.22], ["Si", 0.1667, 0.8333, 0.22], ["Si", 0.0, 0.0, 0.22], ["Si", 0.1667, 0.3333, 0.22], ["Si", 0.3333, 0.6667, 0.22], ["Si", 0.3333, 0.1667, 0.22], ["Si", 0.5, 0.5, 0.22], ["Si", 0.6667, 0.8333, 0.22], ["Si", 0.5, 1.0, 0.22], ["Si", 0.6667, 0.3333, 0.22], ["Si", 0.8333, 0.6667, 0.22], ["Si", 0.8333, 0.1667, 0.22], ["C", 0.1667, 0.6667, 0.2338], ["C", 0.3333, 0.0, 0.2338], ["C", 0.1667, 0.1667, 0.2338], ["C", 0.3333, 0.5, 0.2338], ["C", 0.5, 0.8333, 0.2338], ["C", 0.5, 0.3333, 0.2338], ["C", 0.6667, 0.6667, 0.2338], ["C", 0.8333, 0.0, 0.2338], ["C", 0.6667, 0.1667, 0.2338], ["C", 0.8333, 0.5, 0.2338], ["C", 0.0, 0.8333, 0.2338], ["C", 0.0, 0.3333, 0.2338], ["H", 0.1667, 0.6667, 0.2572], ["H", 0.3333, 0.0, 0.2572], ["H", 0.1667, 0.1667, 0.2572], ["H", 0.3333, 0.5, 0.2572], ["H", 0.5, 0.8333, 0.2572], ["H", 0.5, 0.3333, 0.2572], ["H", 0.6667, 0.6667, 0.2572], ["H", 0.8333, 0.0, 0.2572], ["H", 0.6667, 0.1667, 0.2572], ["H", 0.8333, 0.5, 0.2572], ["H", 0.0, 0.8333, 0.2572], ["H", 0.0, 0.3333, 0.2572], ["N", 0.9534, 0.0389, 0.8062], ["N", 0.4635, 0.8401, 0.6747], ["N", 0.8964, 0.0031, 0.9196], ["N", 0.9704, 0.6702, 0.7539], ["N", 0.5536, 0.5566, 0.9637], ["N", 0.5889, 0.2203, 0.7875], ["N", 0.4003, 0.3047, 0.779], ["N", 0.9206, 0.402, 0.9656], ["B", 0.6419, 0.701, 0.947], ["O", 0.8159, 0.6398, 0.6335], ["B", 0.5815, 0.5264, 0.836], ["B", 0.2497, 0.991, 0.9132], ["O", 0.7555, 0.1449, 0.7654], ["B", 0.0353, 0.5805, 0.7469], ["B", 0.5278, 0.0897, 0.8699], ["B", 0.0335, 0.8053, 0.8362], ["N", 0.3793, 0.1886, 0.9617], ["N", 0.0198, 0.529, 0.7173], ["B", 0.1575, 0.5552, 0.7057], ["B", 0.0413, 0.9761, 0.7983], ["B", 0.2225, 0.7089, 0.7806], ["N", 0.8529, 0.1422, 0.9629], ["B", 0.0181, 0.8126, 0.8938], ["N", 0.0121, 0.7798, 0.6779], ["O", 0.5918, 0.7199, 0.7225], ["O", 0.1849, 0.409, 0.8985], ["O", 0.0154, 0.0346, 0.6335], ["N", 0.4433, 0.9385, 0.8713], ["B", 0.7365, 0.3486, 0.8531], ["N", 0.0474, 0.8618, 0.8655], ["O", 0.2118, 0.6388, 0.6819], ["B", 0.4996, 0.7078, 0.7443], ["B", 0.3934, 0.5372, 0.6511], ["B", 0.4951, 0.2539, 0.7686], ["B", 0.8734, 0.9369, 0.7181], ["B", 0.8203, 0.5842, 0.7583], ["N", 0.3028, 0.6397, 0.9648], ["N", 0.2361, 0.1438, 0.8592], ["B", 0.1032, 0.7846, 0.9287], ["B", 0.7661, 0.2186, 0.6914], ["N", 0.1383, 0.7616, 0.9601], ["O", 0.532, 0.9522, 0.8217], ["N", 0.6524, 0.3757, 0.6411], ["B", 0.3006, 0.2078, 0.6778], ["O", 0.7635, 0.5732, 0.6816], ["N", 0.7154, 0.6356, 0.7553], ["B", 0.4045, 0.653, 0.8715], ["B", 0.3207, 0.4248, 0.8998], ["N", 0.3921, 0.1604, 0.635], ["N", 0.6639, 0.9152, 0.6356], ["B", 0.5524, 0.964, 0.6925], ["N", 0.1268, 0.355, 0.9629], ["N", 0.1425, 0.5731, 0.765], ["B", 0.6419, 0.7573, 0.8446], ["B", 0.2012, 0.4829, 0.7529], ["B", 0.4514, 0.8851, 0.7973], ["N", 0.4239, 0.5359, 0.8818], ["N", 0.8366, 0.7964, 0.7104], ["B", 0.329, 0.824, 0.8898], ["O", 0.4725, 0.494, 0.6344], ["B", 0.6873, 0.329, 0.7382], ["B", 0.8824, 0.5303, 0.8985], ["O", 0.1942, 0.8216, 0.7762], ["N", 0.5304, 0.2682, 0.7377], ["O", 0.9683, 0.669, 0.8252], ["B", 0.8806, 0.5375, 0.8378], ["O", 0.3454, 0.1346, 0.9119], ["N", 0.866, 0.0448, 0.7294], ["B", 0.3194, 0.4458, 0.7077], ["O", 0.3711, 0.494, 0.6797], ["N", 0.6531, 0.3107, 0.9617], ["N", 0.6541, 0.6357, 0.8581], ["O", 0.2454, 0.4042, 0.769], ["N", 0.0919, 0.9252, 0.9194], ["B", 0.5067, 0.5022, 0.9347], ["N", 0.6862, 0.0757, 0.6788], ["B", 0.5111, 0.2762, 0.654], ["B", 0.1971, 0.5005, 0.9518], ["B", 0.1048, 0.8367, 0.6579], ["O", 0.9856, 0.4612, 0.6335], ["B", 0.9196, 0.3307, 0.6486], ["B", 0.1979, 0.5476, 0.902], ["O", 0.1545, 0.2976, 0.6333], ["N", 0.3677, 0.3642, 0.7261], ["N", 0.8997, 0.0552, 0.8632], ["B", 0.608, 0.6125, 0.7768], ["B", 0.6198, 0.1142, 0.7754], ["N", 0.5173, 0.7647, 0.8541], ["N", 0.2583, 0.8626, 0.911], ["B", 0.499, 0.8861, 0.848], ["N", 0.7794, 0.4064, 0.8222], ["B", 0.5244, 0.8949, 0.646], ["N", 0.7033, 0.8426, 0.9606], ["N", 0.4979, 0.9681, 0.7712], ["O", 0.5217, 0.997, 0.7193], ["O", 0.4092, 0.7615, 0.7392], ["B", 0.3338, 0.3553, 0.7576], ["O", 0.5042, 0.0439, 0.964], ["O", 0.5037, 0.6488, 0.7704], ["N", 0.4675, 0.9752, 0.632], ["N", 0.847, 0.1871, 0.6349], ["O", 0.3368, 0.7459, 0.7992], ["B", 0.003, 0.9763, 0.9336], ["B", 0.712, 0.7113, 0.7297], ["B", 0.8897, 0.0308, 0.8907], ["O", 0.7353, 0.9187, 0.7728], ["N", 0.6259, 0.2192, 0.8644], ["B", 0.8806, 0.9938, 0.8356], ["B", 0.2055, 0.6797, 0.9504], ["B", 0.4707, 0.9086, 0.743], ["B", 0.7434, 0.059, 0.6505], ["N", 0.2047, 0.8878, 0.6358], ["B", 0.7924, 0.044, 0.7551], ["N", 0.8491, 0.4846, 0.8681], ["B", 0.8446, 0.9996, 0.9515], ["B", 0.8031, 0.9311, 0.7982], ["B", 0.9039, 0.4115, 0.7041], ["N", 0.2912, 0.6727, 0.8838], ["O", 0.8088, 0.4217, 0.9193], ["N", 0.2257, 0.4886, 0.7215], ["N", 0.7688, 0.4311, 0.7637], ["N", 0.1639, 0.1611, 0.6753], ["B", 0.3377, 0.7077, 0.6672], ["B", 0.4598, 0.3072, 0.7158], ["N", 0.1454, 0.5619, 0.929], ["B", 0.7234, 0.3618, 0.7925], ["N", 0.615, 0.6297, 0.9177], ["N", 0.7515, 0.8588, 0.8257], ["N", 0.4499, 0.27, 0.6835], ["B", 0.1395, 0.0035, 0.8505], ["N", 0.3516, 0.6403, 0.6392], ["N", 0.9023, 0.3298, 0.6787], ["N", 0.3802, 0.3733, 0.9235], ["B", 0.4679, 0.3916, 0.8049], ["N", 0.5884, 0.5391, 0.8042], ["B", 0.0656, 0.8071, 0.7669], ["B", 0.7947, 0.3812, 0.9476], ["B", 0.8745, 0.7181, 0.6893], ["B", 0.9661, 0.2928, 0.9596], ["B", 0.3551, 0.009, 0.6378], ["B", 0.5131, 0.1764, 0.9591], ["B", 0.3496, 0.2554, 0.8494], ["B", 0.7451, 0.5274, 0.6528], ["O", 0.0283, 0.912, 0.7711], ["B", 0.1081, 0.1641, 0.6477], ["N", 0.4636, 0.3704, 0.8364], ["N", 0.9797, 0.9882, 0.9632], ["N", 0.9726, 0.6803, 0.9088], ["N", 0.1125, 0.9428, 0.8211], ["B", 0.5787, 0.6046, 0.8867], ["N", 0.76, 0.309, 0.7148], ["B", 0.3587, 0.2347, 0.9328]]}, "definitions": "The barrier for holes is the channel's valence edge less the insulator's, and that for electrons is the insulator's conduction edge less the channel's. By our own rule, the glass's valence edge passes over one filled level for every 20 anions, which in oxides usually puts it 0.2 to 0.7 eV under the highest, and with nitrogen can put it further. Its conduction edge passes over up to as many empty levels that are spread over fewer than ten atoms.", "run_times": ["r²SCAN and HSE06 on the channel's crystal (8 atoms): 8 s on 16 vCPUs (Intel Xeon).", "melt, quench and vibrations of the glass with PET-MAD, 6 runs (150 atoms): 3,141 to 7,347 s each on 4 vCPUs (AMD EPYC).", "r²SCAN relaxation of the glass in the DFT code, 6 runs (150 atoms): 185 to 853 s each on 16 vCPUs (AMD EPYC, Intel Xeon).", "levels of the glass in the DFT code, once with HSE06 and twice with dielectric-dependent PBE0, 6 runs (150 atoms): 237 to 1,122 s each on 16 vCPUs (AMD EPYC, Intel Xeon).", "melt and quench of the insulator on the channel with PET-MAD, 10 runs (320 atoms): 1,036 to 2,466 s each on 16 vCPUs (AMD EPYC).", "r²SCAN relaxation of the stack in the DFT code, 10 runs (416 atoms): 170 to 564 s each on 16 vCPUs (AMD EPYC, Intel Xeon)."]}